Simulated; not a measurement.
{"formula": "YCuW2O8", "space_group": "P-1", "property": "Seebeck coefficient against doping and temperature", "of": {"carriers": "electrons"}, "method": {"name": "Boltzmann equation at a constant relaxation time, on r²SCAN's bands with spin–orbit coupling", "program": "The DFT code and BoltzTraP2 26.3.1"}, "notes": ["Each mass is that of one parabolic band with as many electrons and the same conductivity or Seebeck coefficient. Those are of the electrons alone, and count the undoped crystal's own among them.", "The values without an axis are for grains of all orientations side by side. In so low a symmetry the axes are the conductivity's principal ones, which are found anew at each doping and temperature.", "While one sign of carrier conducts, the coefficient depends on how the relaxation time changes with energy, and not on its length. The second set of values has scattering in proportion to the density of states, which in doped crystals missed measurements by more, nearly always falling short, and sometimes had the wrong sign.", "The highest power factor is sought among the dopings of 10¹⁷ to 10²¹ per cm³ that give the coefficient the carriers' own sign, and leave the Fermi level within 0.5 eV of the gap.", "Doping only moves the Fermi level in the static crystal's bands, which is crude at 10²¹ per cm³. Phonon drag and polarons are left out, and whether the crystal can be so doped or so heated isn't calculated.", "The remaining notes are on the crystal's structure and ground state.", "A real form can lie above another if it is made at high pressure or temperature. DFT can also misrank two forms, as r²SCAN puts rutile above anatase, and hcp Co above bcc.", "r²SCAN binds monovalent Cu in oxides too weakly against divalent Cu and the metal, by about 0.1 eV for each Cu atom in our test against measurement. So it makes Cu₂O unstable against CuO and Cu, though the real one is stable.", "r²SCAN puts Cu's and Ag's filled d levels too high, so such a compound's gap is typically 0.8 to 1.5 eV too narrow, and can close."], "caution": "Some of these results are doubtful; see the notes after them.", "values": {"net_doping_per_cm3": [1e+18, 1e+19, 1e+20, 1e+21], "seebeck_coefficient_microvolt_per_K": {"300 K": [-630, -432, -237, -76], "600 K": [-709, -511, -314, -129], "900 K": [-714, -552, -355, -162]}, "seebeck_coefficient_with_scattering_by_density_of_states_microvolt_per_K": {"300 K": [-594, -396, -203, -40], "600 K": [-664, -466, -269, -80], "900 K": [-683, -506, -309, -114]}, "seebeck_coefficient_by_axis_microvolt_per_K": {"best conducting": {"300 K": [-626, -428, -233, -74], "600 K": [-705, -507, -310, -128], "900 K": [-710, -550, -353, -161]}, "second": {"300 K": [-630, -432, -237, -72], "600 K": [-704, -505, -308, -118], "900 K": [-724, -542, -344, -147]}, "third": {"300 K": [-648, -450, -257, -97], "600 K": [-740, -541, -344, -158], "900 K": [-703, -585, -388, -194]}}, "conductivity_over_relaxation_time_1e18_per_ohm_m_s": {"300 K": [0.015, 0.15, 1.5, 13], "600 K": [0.013, 0.13, 1.3, 11], "900 K": [0.011, 0.1, 0.99, 8.7]}, "conductivity_over_relaxation_time_by_axis_1e18_per_ohm_m_s": {"best conducting": {"300 K": [0.024, 0.24, 2.3, 19], "600 K": [0.019, 0.19, 1.9, 16], "900 K": [0.016, 0.15, 1.5, 13]}, "second": {"300 K": [0.017, 0.17, 1.7, 14], "600 K": [0.014, 0.14, 1.4, 12], "900 K": [0.011, 0.11, 1.1, 8.8]}, "third": {"300 K": [0.0047, 0.047, 0.47, 5.2], "600 K": [0.0049, 0.049, 0.49, 4.9], "900 K": [0.005, 0.045, 0.45, 4.3]}}, "undoped_seebeck_coefficient_microvolt_per_K": {"600 K": -584, "900 K": -440}, "undoped_seebeck_coefficient_with_scattering_by_density_of_states_microvolt_per_K": {"600 K": -790, "900 K": -572}, "undoped_seebeck_coefficient_by_axis_microvolt_per_K": {"best conducting": {"600 K": -550, "900 K": -410}, "second": {"600 K": -988, "900 K": -702}, "third": {"600 K": -14, "900 K": -124}}, "undoped_conductivity_over_relaxation_time_1e18_per_ohm_m_s": {"600 K": 3.3e-05, "900 K": 0.0034}, "undoped_conductivity_over_relaxation_time_by_axis_1e18_per_ohm_m_s": {"best conducting": {"600 K": 5e-05, "900 K": 0.0052}, "second": {"600 K": 3e-05, "900 K": 0.003}, "third": {"600 K": 1.8e-05, "900 K": 0.002}}, "undoped_carriers_of_each_sign_per_cm3": {"600 K": 1900000000000000.0, "900 K": 2.5e+17}, "fermi_level_above_the_conduction_band_bottom_eV": {"300 K": [-0.13, -0.07, 0.0, 0.11], "600 K": [-0.31, -0.19, -0.07, 0.08], "900 K": [-0.52, -0.34, -0.16, 0.04]}, "conductivity_mass_in_electron_masses": {"300 K": [1.9, 1.9, 1.9, 2.2], "600 K": [2.2, 2.2, 2.2, 2.6], "900 K": [2.8, 2.8, 2.8, 3.3]}, "seebeck_mass_in_electron_masses": {"300 K": [2.9, 2.9, 2.8, 2.6], "600 K": [2.7, 2.7, 2.6, 2.5], "900 K": [2.5, 2.5, 2.4, 2.3]}, "highest_power_factor_over_relaxation_time_1e10_W_per_m_K2_s": {"300 K": 9.8, "600 K": 20, "900 K": 23}, "doping_at_that_power_factor_per_cm3": {"300 K": 3e+20, "600 K": 6e+20, "900 K": 7e+20}, "seebeck_coefficient_at_that_power_factor_microvolt_per_K": {"300 K": -156, "600 K": -169, "900 K": -187}, "gap_of_these_bands_eV": 1.3}, "structure": {"cell": {"a": 4.999, "b": 6.013, "c": 6.038, "alpha": 109.62, "beta": 91.91, "gamma": 113.13}, "sites": [["Y", "1a", 0, 0, 0], ["Cu", "1f", 0.5, 0, 0.5], ["W", "2i", 0.2439, 0.4799, 0.6714], ["O", "2i", 0.007, 0.255, 0.7868], ["O", "2i", 0.0323, 0.6935, 0.6685], ["O", "2i", 0.457, 0.2958, 0.5242], ["O", "2i", 0.4906, 0.2662, 0.0717]], "relaxed_in": "r²SCAN", "starting_structure": "a calculated one from the Materials Project"}, "ground_state": {"method": "r²SCAN", "program": "dft", "energy_above_hull_meV_per_atom": 21, "magnetic_order": "none"}, "notes_on_the_results": {"notes": ["The undoped crystal's own electrons and holes change the coefficient by 10 μV/K or more up to 10¹⁸ per cm³ at 900 K, and the second set's often at heavier doping and lower temperature too. Those values hang on the gap, and on giving electrons and holes the same relaxation time. r²SCAN usually makes a gap too narrow. HSE06 gives these bands a gap of 2.35 eV.", "The bands have a gap of 1.30 eV, against a gap of 1.33 eV without spin–orbit coupling.", "Within 0.3 eV of their bottom, the conduction bands have minima at the zone-boundary point k = (0, 0.5, −0.5) (one valley). Here k is in the reciprocal axes of the conventional cell. Valleys with a barrier of under 15 meV between them count as one. Where two bands cross, the interpolation can make the crossing look like a valley.", "The sums count the calculated bands' states within 1.2 eV of the band edges, with BoltzTraP2's limit on the Fermi function's argument (fd._FD_XMAX) set to 60. For the second set, our script finds the mean squared velocity at each energy in bins of 0.005 meV, on up to eight randomly shifted k-meshes.", "BoltzTraP2 interpolated the bands from 314 k-points that symmetry leaves distinct, and misses further points near the edges by about 1 meV. As a check, the sums were repeated with those further points in the interpolation, with other random shifts. That changes the given tables of Seebeck coefficients and conductivities by 1% or less, with a coefficient's size taken as at least 86 μV/K and at most 500.", "The undoped values hang on the gap, and the coefficient above all on the assumption that electrons and holes have the same relaxation time. At 600 K they hold only for a perfect crystal, since a real one's defects can outnumber so few carriers. At 300 K so few carriers cross the gap that they aren't given.", "The remaining notes are on the crystal's structure and ground state.", "Another structure of this formula, a measured one (COD 2002699) in space group P2/c, lies 6 meV per atom below the crystal."], "on_the_method": {"known_error": "In our only tests with gaps over 1 eV in r²SCAN, on three oxides and TiCoSb, whose gaps reach 2.2 eV, it fell short of all 14 measured coefficients, typically by a third."}}, "run_times": {"this_property": ["r²SCAN+SOC single point with band energies, 2 runs (12 atoms, 64 k-points): 25 s (bands at 128 k-points) and 35 s (bands at 226 k-points) on 16 vCPUs (AMD EPYC).", "BoltzTraP2, band interpolation and Boltzmann transport, 2 runs (12 atoms, 10 bands): 21 s (314 irreducible k-points) and 21 s (354 irreducible k-points) on 4 vCPUs (AMD EPYC).", "BoltzTraP2, band interpolation and search for valleys (12 atoms, 10 bands, 314 irreducible k-points): 2 s on 4 vCPUs (AMD EPYC).", "Together these used 19 vCPU-minutes."]}}